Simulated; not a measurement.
{"formula": "AgPbPuO5", "space_group": "C2/c", "property": "relaxed structure and formation energy", "method": {"name": "r²SCAN+U (U = 1 eV on Pu)", "program": "dft", "known_error": "On 18 oxides and halides of Np and Pu in our tests, each left out of the fit of its elements' energies, it missed measured formation enthalpies by 0.04 eV per atom on average, but, partly against estimated enthalpies, it put some halides 0.05 to 0.27 too low."}, "notes": ["A learned potential took the relaxation's first steps, and DFT finished it. No distortion of lower symmetry was looked for, except any that an order of spins or orbitals brings, so the crystal may be unstable against one.", "The values with spin–orbit coupling rest on a further run, with no atom moved and the spins started along c. All the others leave it out. Without spin–orbit coupling, the formation energy of a compound of Pb or Bi is probably too low.", "The hull is built from a list of measured and predicted phases of these elements, in the same method. Most of those were relaxed by a learned potential and then loosely by DFT, which in a few left the potential's cell as it was.", "The energies of the metals with a U, and of O₂, F₂ and Cl₂, each have a shift that is fitted to measured formation enthalpies.", "The density takes Pu's mass number as 244.", "A label such as O1 counts that element's sites, in the structure's order.", "The formation energy is relative to fcc Ag, fcc Pb, Pu's fitted energy and O₂'s fitted energy.", "Our list of phases has no other structure of this formula, so none was compared.", "The moments on plutonium are the spins alone, without the orbital moment, which opposes the spin and is usually as large or larger. The real moments on plutonium, and their order, may be quite different, or they may vanish.", "Plutonium has no stable isotope, so this crystal is radioactive.", "Its gap is called direct or indirect in the zone of the magnetic cell, which is twice as large as the crystal's primitive cell and folds its bands.", "Its band edges weren't searched for again with spin–orbit coupling, so its gap with that may be too wide. Its two gaps alone don't show whether spin–orbit coupling has inverted the bands.", "The formation energy isn't corrected for spin–orbit coupling.", "In our tests on NpO₂ and PuO₂, the gap in r²SCAN+U was 0.9 to 1.4 eV too narrow (against the measured gaps in McCleskey et al., J. Appl. Phys. 113, 013515, 2013).", "With spin–orbit coupling a gap in r²SCAN+U is usually too narrow, unless the bands are inverted, so it needn't be nearer the real one than the gap without.", "r²SCAN+U can choose the wrong magnetic order, or give one to a crystal that really has none."], "caution": "Some of these results are doubtful; see the notes after them.", "structure": {"cell": {"a": 7.673, "b": 9.858, "c": 7.77, "beta": 113.19}, "sites": [["Ag", "4e", 0, 0.0061, 0.25], ["Pb", "4e", 0, 0.4565, 0.25], ["Pu", "4c", 0.25, 0.25, 0], ["O", "4e", 0, 0.6958, 0.25], ["O", "8f", 0.0981, 0.199, 0.1178], ["O", "8f", 0.218, 0.4516, 0.0665]], "relaxed_in": "r²SCAN+U (U = 1 eV on Pu)", "before_relaxation": {"source": "a calculated one from the Alexandria database", "space_group": "C2/c", "cell": {"a": 7.767, "b": 9.923, "c": 7.904, "beta": 113.92}, "sites": [["Ag", "4e", 0, 0.0113, 0.25], ["Pb", "4e", 0, 0.4545, 0.25], ["Pu", "4c", 0.25, 0.25, 0], ["O", "4e", 0, 0.6984, 0.25], ["O", "8f", 0.0956, 0.1987, 0.1172], ["O", "8f", 0.2168, 0.4501, 0.0656]]}}, "values": {"formation_energy_eV_per_atom": -1.648, "energy_above_hull_meV_per_atom": 163, "band_gap_eV": 1.07, "gap_is_direct": false, "least_direct_gap_eV": 1.1, "density_g_per_cm3": 7.86, "volume_Å3_per_atom": 16.88, "magnetic_order": "antiferromagnetic", "kind_of_order_is_decided_in_this_method": true, "net_moment_μB_per_formula_unit": 0.0, "band_gap_with_spin_orbit_eV": 0.69, "dimensions_of_bonding": 3, "is_polar": false, "nearest_neighbours_Å": {"Pu–O": 1.81, "Ag–O": 2.14, "Pb–O": 2.36}, "neighbours": {"Ag": "4 O (2 at 2.14 and 2 at 2.42 Å, the nearest two 151° apart) [AgO₄, with angles of 76, 95, 108 and 151°]", "Pb": "7 O (5 at 2.36 to 2.59 and 2 at 2.94 Å)", "Pu": "6 O (2 at 1.81, 2 at 2.09 and 2 at 2.19 Å, the nearest two 180° apart) [PuO₆ octahedron, uneven bonds, angles 81 to 99°]", "O1": "2 Pu at 2.19 Å and 1 Pb at 2.36 Å", "O2": "1 Pu at 1.81 Å, 1 Ag at 2.42 Å and 1 Pb at 2.94 Å", "O3": "1 Pu at 2.09 Å, 1 Ag at 2.14 Å and 2 Pb at 2.53 and 2.59 Å"}, "shortest_distances_of_other_pairs_Å": {"Ag–Pu": 3.3, "Pb–Pu": 3.59, "Ag–Pb": 3.87, "Ag–Ag": 3.89, "Pb–Pb": 3.98}, "lowest_mixture_of_other_formulas": [{"formula": "PbO2", "space_group": "P4_2/mnm", "share_of_atoms": 0.375, "formation_energy_eV_per_atom": -1.063, "structure_is_from": "the Materials Project"}, {"formula": "PuO2", "space_group": "Fm-3m", "share_of_atoms": 0.375, "formation_energy_eV_per_atom": -3.613, "structure_is_from": "the Materials Project"}, {"formula": "AgO", "space_group": "P2_1/c", "share_of_atoms": 0.25, "formation_energy_eV_per_atom": -0.23, "structure_is_from": "the Materials Project"}], "energy_above_that_mixture_meV_per_atom": 163}, "notes_on_the_results": {"notes": ["Through its 4 O, Ag shares an edge with 1 Pb, and corners with 4 Pb and 4 Pu. Through its 7 O, Pb shares edges with 1 Ag, 2 Pb and 4 Pu, and corners with 4 Ag. Through its 6 O, Pu shares edges with 4 Pb, and corners with 4 Ag and 2 Pu (Pu–O–Pu 152°).", "Occupations of the f shells' natural orbitals, out of 1 for each spin, with U = 1 eV on Pu: Pu, majority 0.99, 0.64, 0.48, 0.38, 0.30, 0.26, 0.18 and minority 0.56, 0.30, 0.27, 0.23, 0.18, 0.15, 0.01. These 5f orbitals are found without spin–orbit coupling, which would mix them, so the real states are combinations of them.", "The electrons with a U may settle in several states, and this is the lowest that a search found in this cell."]}, "run_times": {"relaxation_and_ground_state": ["The learned potential PET-OMat, first guess at the structure, which DFT may not use (16 atoms): 10 s on 4 vCPUs (AMD EPYC).", "r²SCAN+U single point, 5 runs: from 55 s (32 atoms, 12 k-points, spin-polarised, light settings) to 96 s (16 atoms, 36 k-points, spin-polarised) on 4 vCPUs (Intel Xeon), summing to 6.2 min.", "r²SCAN+U single point, 15 runs (spin-polarised): from 10 s (16 atoms, 96 k-points, light settings) to 96 s (32 atoms, 72 k-points) on 16 vCPUs, summing to 12 min.", "r²SCAN+U search for the lowest filling of the orbitals, 2 runs (spin-polarised, light settings): 32 s (16 atoms, 12 k-points) and 52 s (32 atoms, 6 k-points) on 4 vCPUs (Intel Xeon).", "r²SCAN+U relaxation (16 atoms, 84 k-points, spin-polarised, 9 steps): 3.5 min on 16 vCPUs (Intel Xeon).", "r²SCAN+U single point with band energies, 3 runs (32 atoms, spin-polarised): from 47 s (12 k-points, bands at 11 k-points) to 3.5 min (72 k-points, bands at 71 k-points) on 16 vCPUs (Intel Xeon), summing to 6.9 min.", "r²SCAN+U+SOC single point with band energies (32 atoms, 12 k-points, bands at 11 k-points): 8.1 min on 16 vCPUs (Intel Xeon).", "Together these used 8.7 vCPU-hours."]}}